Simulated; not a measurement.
{"formula": "CoMnS4", "space_group": "P2_1/c", "property": "orbital make-up of the electronic states", "method": {"name": "r²SCAN, with Löwdin's projections of the states", "program": "our DFT code", "known_error": "In our tests on 61 crystals, our DFT code and VASP agreed within 0.05 eV on a centre and 1 point on a share nine times in ten, but another choice of orbitals often changes a share by 10 to 60% of itself, and typically moves a centre by 0.1 eV, or by 0.3 for an early metal's d and 0.7 for a metal's p."}, "notes": ["Our DFT code projects the states on free atoms' orbitals, made orthogonal by Löwdin's method, and our own script averages over energy, so counts and shares are approximate.", "A shell's centre is the mean energy of the middle 80% of its filled states, over all its element's atoms, and its marks are the means around their 10% and 90% points. Its count includes its share of the bonds, so a formally empty shell has one too.", "Energies are from the Fermi level, and states are counted down to −12 eV, or −17 for S 3p. A shell may have gaps between its marks, so its centre is a mean and needn't be a level. Weight in a distant band can pull a mark far out, and the centre too.", "Densities of states are of both spins, and are converged to about 5%, except beside narrow peaks and in dips. Those at the Fermi level are averaged over about 0.1 eV, so beside a steep edge they take in its tail.", "The rest of the states lies in shells that aren't named, such as most elements' outer s, or in no orbital, as between the atoms. Most metals' empty p shells aren't projected on, so their neighbours' counts and shares take in part of that weight.", "The remaining notes are on the crystal's structure and ground state.", "Without a U, r²SCAN can turn an insulating sulfide or selenide with moments into a metal, as r²SCAN did GaV₄S₈ in our tests, though most such metals had no gap in HSE06 either.", "r²SCAN can give a metal moments that are too large, or that the real one lacks, and can choose the wrong order."], "values": {"filled_shells": {"Co 3d": {"electrons_per_atom": 7.7, "centre_eV": -2.32, "lower_mark_eV": -5.0, "upper_mark_eV": -1.1}, "Mn 3d": {"electrons_per_atom": 5.8, "centre_eV": -2.42, "lower_mark_eV": -5.5, "upper_mark_eV": -0.8}, "S 3p": {"electrons_per_atom": 4.3, "centre_eV": -5.22, "lower_mark_eV": -8.3, "upper_mark_eV": -2.3}}, "states_at_the_fermi_level_per_eV_per_atom": 0.19, "mean_states_per_eV_per_atom_in_ranges_from_the_fermi_level": {"−1.5 to 0 eV": 0.52, "−0.3 to 0 eV": 0.28, "0 to 0.3 eV": 0.29, "0 to 1.5 eV": 0.54}, "shares_at_the_fermi_level_percent": {"S 3p": 33, "Mn 3d": 31, "Co 3d": 29, "the rest": 6}, "states_at_the_fermi_level_per_eV_per_atom_of_its_element": {"Co 3d": 0.32, "Mn 3d": 0.35, "S 3p": 0.094}}, "structure": {"cell": {"a": 6.461, "b": 4.56, "c": 6.512, "beta": 116.78}, "sites": [["Co", "2a", 0, 0, 0], ["Mn", "2d", 0.5, 0, 0.5], ["S", "4e", 0.1936, 0.1962, 0.8124], ["S", "4e", 0.3139, 0.691, 0.1915]], "relaxed_in": "r²SCAN", "starting_structure": "a calculated one from the Alexandria database"}, "ground_state": {"method": "r²SCAN", "program": "our DFT code", "energy_above_hull_meV_per_atom": 112, "magnetic_order": "ferrimagnetic"}, "notes_on_the_results": {"notes": ["Within 1.5 eV of the Fermi level the density of states, per eV and atom and averaged over about 0.1 eV, is highest (1.18) at −1.45 eV. It stays above half of that from −2.63 to −1.02 eV, which reaches beyond those 1.5 eV. Within 1.5 eV of the Fermi level it is lowest (0.18) at −0.05 eV."]}, "run_times": {"this_property": ["Our DFT code, r²SCAN single point with density of states (12 atoms, 288 k-points, 2,160-point k-mesh for the density of states, spin-polarised): 1.9 min on 16 vCPUs (AMD EPYC)."]}}